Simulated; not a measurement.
{"formula": "NaMoTeO6", "space_group": "P-31c", "property": "magnetic ground state among collinear orders", "method": {"name": "r²SCAN", "program": "dft", "known_error": "On insulators without a U in our tests, it told rightly whether a magnet has a net moment or is an antiferromagnet in 124 of 135, missed measured ordered moments by 0.4 μB on average, and gave an order to 9 of 22 that really have none. Its competing phases and elements may have used any of our builds. Put on one zero, their energies agreed within 0.13 meV per atom in nine of ten, but about one magnetic run in fifty ended in another state."}, "notes": ["The moments are spins alone, and a site's is that within a sphere whose radius is about 0.4 of its atom's shortest bond. That holds only a third to three quarters of a 4d or 5d ion's spin.", "The values with spin–orbit coupling rest on a further run, with no atom moved and the spins started along c. All the others leave it out."], "caution": "Some of these results are doubtful; see the notes after them.", "structure": {"cell": {"a": 5.264, "c": 10.179}, "sites": [["Na", "2b", 0, 0, 0], ["Mo", "2c", "1/3", "2/3", 0.25], ["Te", "2d", "2/3", "1/3", 0.25], ["O", "12i", 0.0022, 0.3907, 0.6434]], "relaxed_in": "r²SCAN", "starting_structure": "a calculated one from the Alexandria database"}, "values": {"magnetic_order": "antiferromagnetic", "kind_of_order_is_decided_in_this_method": false, "net_moment_μB_per_formula_unit": 0.0, "site_moments_μB": {"Mo": [0.43, -0.43]}, "with_spin_orbit": {"sizes_of_spin_moments_μB": {"Mo": 0.42}}, "without_it_on_the_same_k_points": {"sizes_of_spin_moments_μB": {"Mo": 0.42}}, "list_of_orders": [{"order": "spins opposed in 2/3 of the Mo–Mo pairs at 5.26 Å and 1/3 at 5.92 Å", "energy_meV_per_magnetic_atom": -33}, {"order": "the ground state's order (spins opposed in 2/3 of the Mo–Mo pairs at 5.26 Å and half at 5.92 Å)", "energy_meV_per_magnetic_atom": -33}, {"order": "spins opposed in 2/3 of the Mo–Mo pairs at 5.26 Å and 2/3 at 5.92 Å", "energy_meV_per_magnetic_atom": -33}, {"order": "parallel spins", "energy_meV_per_magnetic_atom": 0}]}, "ground_state": {"method": "r²SCAN", "program": "dft", "energy_above_hull_meV_per_atom": 113}, "notes_on_the_results": {"notes": ["By their coarse meshes of k-points, the list's energies can be several meV off.", "The magnetic order is undecided, since the states that were compared may fill their orbitals differently. The values are for the one that ends lowest. Spins are opposed in 2/3 of the Mo–Mo pairs at 5.26 Å and in half at 5.93 Å.", "This is the lowest state found from seven collinear starts. The list's distances and energies, per Mo, are from rougher runs with fewer k-points, on the structure relaxed from parallel spins. With the two compared states relaxed and with the full k-points, this state lies 38 meV per Mo below parallel spins. The list leaves out further states, from 0.0 up. In the list, the state at 0 is a metal.", "This order drops a symmetry axis through the Mo ions, whose partly filled d level can then take a filling of its orbitals that parallel spins may have missed. So its difference from parallel spins may not be a coupling of the spins, and the order is in doubt.", "In its magnetic order, a distortion shifts atoms by up to 0.02 Å, which is averaged out in the structure that is given.", "Without a U, the gap in r²SCAN of a compound with moments on an open d shell can be several times too narrow."]}}